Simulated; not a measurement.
{"formula": "Rb2PbCdF6", "space_group": "Fm-3m", "property": "orbital make-up of the electronic states", "method": {"name": "r²SCAN, with Löwdin's projections of the states", "program": "our DFT code", "known_error": "In our tests on 61 crystals, our DFT code and VASP agreed within 0.05 eV on a centre and 1 point on a share nine times in ten, but another choice of orbitals often changes a share by 10 to 60% of itself, and typically moves a centre by 0.1 eV, or by 0.3 for an early metal's d and 0.7 for a metal's p."}, "notes": ["Our DFT code projects the states on free atoms' orbitals, made orthogonal by Löwdin's method, and our own script averages over energy, so counts and shares are approximate.", "A shell's centre is the mean energy of the middle 80% of its filled states, over all its element's atoms, and its marks are the means around their 10% and 90% points. Its count includes its share of the bonds, so a formally empty shell has one too.", "What a shell has below the lowest energy that is counted, as in the 2s bands of N, O and F, is left out, so its count can be short.", "In our tests against measurement (in arXiv:1505.05245 and arXiv:2007.11150), r²SCAN put the d states of Zn and Cd 1.6 to 3.2 eV too high.", "Energies are from the valence-band top, and states are counted down to −12 eV, or −17 for Rb 4p, Pb 6s and Cd 4d. A shell may have gaps between its marks, so its centre is a mean and needn't be a level. Weight in a distant band can pull a mark far out, and the centre too.", "The shares of the highest filled and the lowest empty state are means over any states that are degenerate with them. Those within 0.3 eV can differ, since a flatter band nearby can outweigh that state.", "These states are calculated without spin–orbit coupling, which would split Pb 6p and Rb 4p.", "The remaining notes are on the crystal's structure and ground state.", "Without spin–orbit coupling, the gap in r²SCAN of a halide of Tl or Pb is typically about 10% too narrow.", "With spin–orbit coupling a gap in r²SCAN is usually too narrow, so it needn't be nearer the real one than the gap without."], "caution": "Some of these results are doubtful; see the notes after them.", "structure": {"cell": {"a": 9.205}, "sites": [["Rb", "8c", 0.25, 0.25, 0.25], ["Pb", "4a", 0, 0, 0], ["Cd", "4b", 0.5, 0.5, 0.5], ["F", "24e", 0.26, 0, 0]], "relaxed_in": "r²SCAN", "starting_structure": "a calculated one from the Alexandria database"}, "values": {"filled_shells": {"Rb 4p": {"electrons_per_atom": 6.0, "centre_eV": -9.81, "lower_mark_eV": -9.9, "upper_mark_eV": -9.8}, "Pb 6s": {"electrons_per_atom": 1.8, "centre_eV": -4.87, "lower_mark_eV": -7.7, "upper_mark_eV": -0.3}, "Pb 6p": {"electrons_per_atom": 0.7, "centre_eV": -4.03, "lower_mark_eV": -6.8, "upper_mark_eV": -2.7}, "Cd 4d": {"electrons_per_atom": 9.9, "centre_eV": -6.21, "lower_mark_eV": -6.9, "upper_mark_eV": -3.5}, "F 2p": {"electrons_per_atom": 5.7, "centre_eV": -3.17, "lower_mark_eV": -5.1, "upper_mark_eV": -2.4}}, "shares_within_0.3_eV_of_the_valence_band_top_percent": {"F 2p": 61, "Pb 6s": 30, "Cd 4d": 7, "the rest": 2}, "shares_within_0.3_eV_of_the_conduction_band_bottom_percent": {"Pb 6p": 37, "F 2p": 7, "Pb 6s": 1, "the rest": 55}, "shares_of_the_highest_filled_state_percent": {"F 2p": 61, "Pb 6s": 29, "Cd 4d": 8, "the rest": 2}, "shares_of_the_lowest_empty_state_percent": {"Pb 6p": 38, "F 2p": 5, "the rest": 57}}, "ground_state": {"method": "r²SCAN", "program": "our DFT code", "energy_above_hull_meV_per_atom": 33, "magnetic_order": "none"}, "notes_on_the_results": {"notes": ["The highest energy at which Rb 4p holds most of the states is −9.70 eV, and the next band begins 1.85 eV above that.", "The rest of the states lies in shells that aren't named, such as most elements' outer s, or in no orbital, as between the atoms. At the conduction-band bottom it is so large that the named shells are a poor description. Most metals' empty p shells aren't projected on, so their neighbours' counts and shares take in part of that weight."]}, "run_times": {"this_property": ["Our DFT code, r²SCAN single point with density of states (10 atoms, 5×5×5 k-mesh, 11×11×11 k-mesh for the density of states): 15 s on 16 vCPUs (Intel Xeon)."]}}